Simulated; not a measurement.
{"fragment": "CH", "formula": "CH", "face": "CsCl-type RuSi(110)", "about": "Part of a network of reactions for the thermal atomic layer deposition of RuSi on itself. The slab was cut from the crystal at rev-vdW-DF2's lattice (a = 2.931 Å), and is 6.3 Å thick, with its lowest 50% of atoms held and Ru and Si outermost. In rev-vdW-DF2 it had the lowest surface energy of 8 endings of 5 low-index faces that aren't polar, each in its smallest cell, at chemical potentials midway between those of the film's equilibria with its two neighbouring solids. In rev-vdW-DF2's tests of this slab with Cl, CO and an adatom, a finer k-mesh than the energies' moved an energy of adsorption by up to 0.03 eV (1.5%), a wider cell (where the site was the same) by 0.02 eV (1.1%), and more held layers by 0.04 eV (2.2%), where the percentages are of those energies' mean size. The film is taken to be this form of the crystal, though it may grow in another, or be amorphous.", "method": "Plane-wave PAW DFT. rev-vdW-DF2 made the structures and vibrations, from starts that learned potentials proposed, and r²SCAN+rVV10, optB88-vdW and RPBE are single points on those structures. optB88-vdW is close kin to rev-vdW-DF2, so their agreement shows little, and RPBE has no dispersion, so it binds large fragments too weakly. A star marks what is adsorbed. Each fragment is alone in its cell on a clean face, where a film that grows is crowded and rough. Energies are electronic, with no zero-point energy unless they say so. The slab is Ru32Si32, with its lowest 32 atoms held, in a cell of 0.97 nm² by 22.5 Å, with a dipole correction. Its k-mesh is 2×2 shifted for structures and 3×3 for energies, which are extrapolated from a Gaussian smearing of 0.2 eV. Each energy had a search for lower electronic states. rev-vdW-DF2's also tested for a magnet, and the other methods have spin only where it found one. Free molecules and solids were relaxed in rev-vdW-DF2 too, in cells and meshes of their own, and each method has one cutoff for them and the slab. Atoms count as bonded within 1.22 times the sum of their covalent radii plus 0.1 Å, and hollows of different stacking aren't told apart. Wavenumbers are with the slab held still, so by the reduced mass the stretch of a bond to one of its atoms is too low, by up to about half where that atom is much the lighter.", "search": "The learned potential PET-MAD relaxed 32 starts, which were made by docking it at random sites. It then tried 16 changes to the lowest. Another learned potential relaxed 48 more starts. DFT relaxed 2 of the proposed structures.", "known_errors": ["Against 9 binding energies of H, O and small molecules on Ru, Rh and Ir, derived from measurements, the mean absolute error was 0.33 eV (29% of the mean size) in rev-vdW-DF2, 0.49 (43%) in r²SCAN+rVV10, 0.33 (29%) in optB88-vdW and 0.29 (25%) in RPBE. In rev-vdW-DF2, all of them were too strong. RPBE's error is mostly that of NH₃ and two alkanes, which it binds too weakly or not at all. In rev-vdW-DF2, 7 differences between them of over 0.2 eV (0.61 on average) were 25% off, and 100% had the right sign. So rev-vdW-DF2 missed our pass mark (0.2 eV and 25%, with differences under 50% off and 85% right in sign). Trends between faces are barely tested. No measured case had a halogen, a precursor or a large ligand, or was on Mo or a compound.", "A random 75 early fragments were searched again, about three times as hard and from another seed. In rev-vdW-DF2 that found a state over 0.1 eV lower (3% of a mean formation energy) in 6 of them, by at most 0.8 eV. The larger ones among them had had about 50 to 65 starts on PET-MAD, where later ones have 112."], "formation_energy_eV": {"reaction": "CH4(g) → CH* + 1.5 H2(g)", "rev-vdW-DF2": 1.54, "r²SCAN+rVV10": 1.69, "optB88-vdW": 1.55, "RPBE": 2.04, "range": "0.50 eV, 29% of their mean size (0.15 eV without RPBE)", "signs": "agree"}, "in_rev-vdW-DF2": {"bonded": "C to 2 Ru and 1 Si", "bonds_to_the_slab_Å": {"C1–Si(s)": [1.82], "C1–Ru(s)": [2.08, 2.08]}, "own_bonds_Å": {"C1–H2": 1.1}, "bader_charge_e": -1.06, "bader_charges_e": {"C1": -1.13, "H2": 0.08}, "work_function_eV": {"clean": 5.14, "with_it": 5.02}, "d_band_centre_of_the_bonded_atoms_when_clean_eV": -1.33, "largest_move_of_a_slab_atom_Å": 0.32, "wavenumbers_cm-1": "394 489 616 641 763 3014", "poses_and_their_eV_above_it_on_the_structures_mesh": [["C to 2 Ru and 1 Si", 0.0], ["C to 2 Ru and 2 Si", 0.16]], "structure_Å": "C1 0.00 0.00 1.03; H2 0.09 -0.06 2.12; Si(s) -1.26 0.89 0.07; Ru(s) -0.05 -1.74 -0.10; Ru(s) 1.63 0.63 -0.11"}, "run_times": ["a search for a fragment's poses with the learned potential PET-MAD (66 atoms): 95 s on 16 vCPUs (Intel Xeon).", "relaxations with a learned potential, and not DFT (66 atoms): 3 s on one shared H100.", "rev-vdW-DF2 relaxation of a slab, 3 runs (64 to 66 atoms): 22 to 76 s each on 16 vCPUs (AMD EPYC).", "rev-vdW-DF2 single point on a slab, with a search for lower electronic states, 3 runs (64 to 66 atoms): 13 to 219 s each on 16 vCPUs (AMD EPYC).", "r²SCAN+rVV10 single point on a slab, with a search for lower electronic states, 2 runs (64 to 66 atoms): 57 to 129 s each on 16 vCPUs (AMD EPYC).", "optB88-vdW single point on a slab, with a search for lower electronic states, 2 runs (64 to 66 atoms): 25 to 45 s each on 16 vCPUs (AMD EPYC).", "RPBE single point on a slab, with a search for lower electronic states, 2 runs (64 to 66 atoms): 15 to 35 s each on 16 vCPUs (AMD EPYC).", "rev-vdW-DF2 force constants of an adsorbate by finite differences in the DFT code (66 atoms): 164 s on 16 vCPUs (AMD EPYC)."]}